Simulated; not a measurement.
{"formula": "Na3Y2MnS6", "space_group": "C2/m", "property": "relaxed structure and formation energy", "method": {"name": "r²SCAN", "program": "dft", "known_error": "On compounds other than oxides and halides in our tests, it missed measured formation enthalpies by 0.06 eV per atom and volumes by 1.6% on average. Its competing phases and elements may have used any of our builds. Put on one zero, their energies agreed within 0.13 meV per atom in nine of ten, but about one magnetic run in fifty ended in another state."}, "notes": ["A learned potential took the relaxation's first steps, and DFT finished it. No distortion of lower symmetry was looked for, except any that an order of spins or orbitals brings, so the crystal may be unstable against one.", "The hull is built from a list of measured and predicted phases of these elements, in the same method. Most of those were relaxed by a learned potential and then loosely by DFT, which in a few left the potential's cell as it was.", "In our tests the cohesive energies of 22 transition metals missed by 0.4 eV per atom on average, and a compound carries its elements' errors in proportion.", "A label such as Na1 counts that element's sites, in the structure's order.", "Our list of phases has no other structure of this formula, so none was compared.", "r²SCAN can choose the wrong magnetic order, or give one to a crystal that really has none."], "caution": "Some of these results are doubtful; see the notes after them.", "structure": {"cell": {"a": 6.648, "b": 11.666, "c": 6.96, "beta": 108.19}, "sites": [["Na", "2a", 0, 0, 0], ["Na", "4g", 0, 0.3319, 0], ["Y", "4h", 0, 0.1692, 0.5], ["Mn", "2d", 0, 0.5, 0.5], ["S", "4i", 0.2707, 0, 0.7092], ["S", "8j", 0.2368, 0.3412, 0.7276]], "relaxed_in": "r²SCAN", "before_relaxation": {"source": "a calculated one from the Alexandria database", "space_group": "C2/m", "cell": {"a": 6.667, "b": 11.685, "c": 7.022, "beta": 108.18}, "sites": [["Na", "2a", 0, 0, 0], ["Na", "4g", 0, 0.3321, 0], ["Y", "4h", 0, 0.1688, 0.5], ["Mn", "2d", 0, 0.5, 0.5], ["S", "4i", 0.2709, 0, 0.708], ["S", "8j", 0.2352, 0.342, 0.7255]]}}, "values": {"formation_energy_eV_per_atom": -1.76, "energy_above_hull_meV_per_atom": 53, "cohesive_energy_eV_per_atom": 4.46, "band_gap_eV": 0.06, "gap_is_direct": false, "least_direct_gap_eV": 0.21, "density_g_per_cm3": 3.2, "volume_Å3_per_atom": 21.37, "magnetic_order": "ferromagnetic", "kind_of_order_is_decided_in_this_method": false, "net_moment_μB_per_formula_unit": 4.0, "dimensions_of_bonding": 3, "is_polar": false, "nearest_neighbours_Å": {"Mn–S": 2.41, "Y–S": 2.7, "Na–S": 2.82}, "neighbours": {"Na1": "6 S (4 at 2.83 and 2 at 3.10 Å) [NaS₆ octahedron, angles 82 to 98°]", "Na2": "6 S (2 at 2.82, 2 at 2.89 and 2 at 2.94 Å) [NaS₆ octahedron, angles 78 to 99°]", "Y": "6 S (2 at 2.70, 2 at 2.73 and 2 at 2.76 Å) [YS₆ octahedron, angles 81 to 95°]", "Mn": "6 S (2 at 2.41 and 4 at 2.62 Å) [MnS₆ octahedron]", "S1": "1 Mn at 2.41 Å, 2 Y at 2.76 Å and 3 Na (2 at 2.89 and 1 at 3.10 Å)", "S2": "1 Mn at 2.62 Å, 2 Y at 2.70 and 2.73 Å and 3 Na (1 at 2.82, 1 at 2.83 and 1 at 2.94 Å)"}, "shortest_distances_of_other_pairs_Å": {"Y–Y": 3.82, "Na–Na": 3.83, "Y–Mn": 3.86, "Na–Y": 3.96, "Na–Mn": 3.99}, "lowest_mixture_of_other_formulas": [{"formula": "NaYS2", "space_group": "R-3m", "share_of_atoms": 0.667, "formation_energy_eV_per_atom": -2.146, "structure_is_from": "the Materials Project"}, {"formula": "NaMnS2", "space_group": "Pmn2_1", "share_of_atoms": 0.333, "formation_energy_eV_per_atom": -1.146, "structure_is_by_analogy": true}], "energy_above_that_mixture_meV_per_atom": 53}, "notes_on_the_results": {"notes": ["Through its 6 S, each Na shares edges with 6 Na, 4 Y and 2 Mn, and corners with 4 Y and 2 Mn. Through its 6 S, Y shares edges with 6 Na, 3 Y and 3 Mn, and corners with 6 Na. Through its 6 S, Mn shares edges with 6 Na and 6 Y, and corners with 6 Na.", "The formation energy is relative to bcc Na, hcp Y (ferromagnetic in r²SCAN, unlike the real metal; the moments lower that metal by about 40 meV per Y atom), antiferromagnetic δ-Mn (lower in r²SCAN than its usual form) and orthorhombic S₈.", "The magnetic order is undecided, since the lowest states are too close to rank with confidence.", "The gap depends on the order: in r²SCAN and on the same k-points, another state, with opposed spins and no net moment, has a gap of 0.26 eV.", "The band gap is indirect, from the zone-boundary point k = (0, 1, 0) to a point near k = (0.37, 0, −0.28). Both edges of the gap belong to the majority spin. The least direct gap within one spin lies at a point near k = (0.36, 0, −0.35). Here k is in the reciprocal axes of the conventional cell.", "Calculated moments can open a gap as narrow as this crystal's in one that is really a metal, as r²SCAN's do in TaSe₂, though a real gap may also be wider."]}, "run_times": {"relaxation_and_ground_state": ["The learned potential PET-OMat, first guess at the structure, which DFT may not use (12 atoms): 8 s on 4 vCPUs (AMD EPYC).", "r²SCAN single point (12 atoms, 36 k-points, spin-polarised): 19 s on 4 vCPUs (Intel Xeon).", "r²SCAN single point, 12 runs (spin-polarised): from 6 s (12 atoms, 135 k-points, light settings) to 58 s (24 atoms, 256 k-points) on 16 vCPUs, summing to 4.8 min.", "r²SCAN relaxation, 2 runs (12 atoms, spin-polarised): 9 s (160 k-points, 2 steps) and 18 s (80 k-points, 7 steps) on 16 vCPUs.", "r²SCAN single point with band energies, 3 runs (12 atoms, 8×8×8 k-mesh, spin-polarised): from 33 s (bands at 10 k-points) to 49 s (bands at 273 k-points) on 16 vCPUs (Intel Xeon), summing to 2.0 min.", "Together these used 2.0 vCPU-hours."]}}